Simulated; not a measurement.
{"material": "amorphous Al₄₈Zr₃₁La₂₁ oxide", "nominal_atomic_percent": {"Al": 18.08, "La": 7.91, "O": 62.34, "Zr": 11.68}, "how_its_cells_were_made": "The learned potential PET-MAD-S 1.6 cooled 6 melts of about 100 atoms (starting temperature 3600 to 4500 K) at 79 to 99 K/ps, with its pressure corrected to DFT's, to 45% of their starting temperature, and then to 300 K in a few ps. VASP, in r²SCAN+rVV10 without spin, then relaxed each glass's atoms and volume at 0 K. Springs kept the hot anions from pairing. So fast a quench leaves more disorder than a real glass has, and the composition may really crystallise or unmix.", "cell": "Number 5 of 6. One cell's values scatter about the glass's.", "atoms_in_the_cell": {"Al": 18, "La": 8, "O": 61, "Zr": 11}, "structure": {"method": "A learned potential's quench, last relaxed in r²SCAN+rVV10 by our DFT code.", "cubic_cell_side_angstrom": 10.951, "positions_angstrom": {"Al": [[9.81, 4.95, 9.35], [6.13, 6.46, 2.39], [3.98, 1.59, 2.68], [8.38, 2.41, 10.93], [8.8, 7.41, 8.06], [3.04, 6.42, 1.48], [6.14, 8.1, 4.95], [0.9, 0.16, 6.64], [3.21, 1.71, 7.0], [5.93, 3.87, 3.57], [3.28, 3.55, 4.82], [3.83, 10.2, 5.17], [3.38, 10.0, 8.35], [8.74, 9.3, 10.42], [9.97, 4.96, 1.03], [4.53, 7.04, 7.58], [4.42, 4.26, 1.01], [0.07, 9.93, 1.78]], "La": [[0.42, 5.03, 3.93], [2.27, 4.04, 9.67], [6.72, 4.11, 8.04], [8.82, 1.71, 3.5], [5.73, 7.81, 10.35], [8.34, 0.72, 8.17], [0.81, 7.91, 9.95], [5.07, 1.47, 9.91]], "O": [[3.62, 10.46, 10.05], [5.7, 9.78, 5.35], [8.5, 5.63, 8.36], [4.37, 8.57, 8.41], [2.62, 0.72, 1.9], [5.49, 6.99, 6.12], [10.19, 9.08, 3.47], [1.25, 2.1, 10.85], [9.82, 6.15, 2.32], [10.72, 0.67, 2.26], [6.97, 5.03, 2.85], [10.68, 10.03, 5.8], [7.2, 7.51, 1.44], [2.44, 6.38, 3.1], [3.27, 8.61, 4.67], [7.72, 1.64, 1.41], [4.68, 3.65, 10.39], [10.47, 2.77, 4.65], [4.98, 0.82, 1.33], [4.89, 3.16, 2.3], [1.63, 10.29, 8.16], [7.82, 10.31, 3.13], [2.81, 7.81, 0.45], [10.63, 1.05, 7.73], [9.67, 8.98, 0.96], [1.55, 1.91, 6.49], [8.07, 7.92, 9.6], [10.57, 7.26, 8.0], [9.96, 9.91, 9.36], [5.08, 9.2, 1.3], [2.69, 4.74, 0.94], [2.05, 10.63, 5.3], [4.45, 0.6, 4.09], [8.3, 8.62, 6.87], [0.15, 4.15, 8.43], [0.87, 7.2, 5.24], [8.95, 4.1, 10.8], [5.27, 7.32, 3.61], [6.15, 1.49, 7.51], [7.21, 2.44, 9.63], [8.67, 2.91, 7.24], [10.7, 5.85, 10.64], [5.38, 6.04, 8.75], [4.25, 2.55, 5.9], [2.54, 2.78, 3.39], [4.84, 6.0, 1.24], [9.61, 1.39, 10.23], [3.03, 6.8, 6.73], [3.27, 2.17, 8.65], [7.82, 7.89, 4.33], [6.68, 2.52, 4.41], [7.25, 10.24, 10.65], [1.96, 6.21, 8.89], [1.59, 9.28, 2.47], [1.03, 10.14, 0.18], [10.56, 5.0, 6.06], [2.22, 4.75, 5.5], [8.03, 0.45, 5.65], [10.7, 3.66, 1.95], [4.61, 4.69, 4.42], [3.95, 0.03, 6.92]], "Zr": [[8.83, 7.84, 2.54], [1.18, 9.0, 4.46], [3.17, 9.89, 1.02], [8.8, 9.58, 5.21], [3.61, 6.55, 4.78], [0.38, 0.54, 9.69], [10.56, 3.03, 6.66], [5.96, 1.02, 5.61], [1.04, 6.13, 7.02], [6.6, 10.65, 1.58], [1.11, 2.1, 1.9]]}}, "density": {"method": "The volume that VASP's r²SCAN+rVV10 gave after the learned potential's quench.", "known_error": "It was 4% from the measured density (root mean square) in 45 oxide glasses and dense films.", "g_per_cm3": 4.52}, "thermal_conductivity": {"method": "Calculated by the harmonic theory of Allen and Feldman, in r²SCAN+rVV10 without spin, by our plane-wave PAW DFT code. That relaxed the cell's atoms again at its volume, to 0.003 eV/Å, and found its force constants by perturbation theory, at 500 eV and Γ. They were interpolated to 4×4×4 wavevectors, with the long-ranged forces of the Born charges. A mode's diffusivity sums its couplings to the others by the heat flux, and we gave that sum's delta function a Gaussian's standard deviation of 1.2 meV, which is four spacings of the lower half of the modes. The modes have Bose–Einstein statistics, and the structure is frozen at every temperature. Anharmonicity, the long free paths of sound waves, any electrons' heat and a film's interfaces are left out.", "known_error": "It usually reads low, and it failed its check on films. For about 55 bulk oxide glasses at room temperature, it gave a median 0.8 of the measured value, and 0.65 to 1.1 for eight in ten. About a quarter of those were measured as diffusivities, which we multiplied by our own heat capacities. For 19 oxide and nitride films the median was 0.8 too, but that range was 0.5 to 1.6, and it predicted the changes between one laboratory's films no better than assuming none. In–Zn and In–Ga–Zn oxides read 0.45 to 0.75, and no oxide of Hf or Zr could be checked. Other temperatures are nearly unchecked, and the cold values can be much lower still, as Si₃N₄'s was at 100 K.", "at_300_k_w_per_m_k": 0.883, "along_x_y_and_z_at_300_k_w_per_m_k": [0.824, 0.899, 0.926], "by_temperature_w_per_m_k": {"100 K": 0.422, "150 K": 0.596, "200 K": 0.724, "250 K": 0.816, "300 K": 0.883, "400 K": 0.969, "500 K": 1.02, "600 K": 1.05}}, "dielectric_response": {"method": "Perturbation theory in r²SCAN+rVV10 by our DFT code, on a shifted 2×2×2 mesh, with the ions' part from the harmonic modes at Γ. One soft mode can dominate that part in a cell.", "known_error": "These weren't themselves checked against measurements. In 356 oxide cells both constants were a median 2% above those of a method in VASP, whose static constant erred by about 25% against measured oxides. That one was 1.6 to 1.8 times too high for five of nine films with much La or Zr, and only 0.4 to 0.6 of the four highest measured constants, those of Nb₂O₅, SrTa₂O₆, LaLuO₃ and a bismuth borate.", "electronic_dielectric_constant": 3.58, "static_dielectric_constant": 14.8, "mean_born_charges_e": {"Al": 2.8, "La": 4.07, "O": -2.21, "Zr": 4.7}}, "run_times": ["r²SCAN+rVV10 relaxation, perturbation theory with a field and Allen–Feldman sums in our DFT code (98 atoms): 448 s on 16 vCPUs (AMD EPYC)."]}